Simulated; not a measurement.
{"formula": "Zn2Ge2AsP3", "space_group": "C2", "property": "spin–orbit splittings at the band edges", "method": {"name": "r²SCAN with spin–orbit coupling", "program": "dft", "known_error": "In our tests on 11 semiconductors with no atom heavier than tellurium, r²SCAN's split-off energies were typically 5% under the measured ones (in Carrier and Wei, arXiv:cond-mat/0403409), while its gaps are usually too narrow, and its spin splittings have had only one test against measurement (Sakano et al., arXiv:1205.3005)."}, "notes": ["The bands, and so the gap, were made self-consistent with spin–orbit coupling, with no atom moved.", "Coordinates of k are in the reciprocal axes of the conventional cell.", "The remaining notes are on the crystal's structure and ground state.", "The gap in r²SCAN is typically 20 to 30% too narrow, by our tests."], "values": {"r²SCAN_gap_without_the_coupling_eV": 1.34, "r²SCAN_gap_with_the_coupling_eV": 1.32, "valence_top_at": "near k = (0, 0, 0.01)", "conduction_bottom_at": "near k = (0.5, 0.5, −0.5)", "valence_split_off_energy_eV": 0.13, "valence_spin_splitting_meV": 3, "valence_spin_splitting_coefficient_α_eV_Å": 0.23, "conduction_spin_splitting_meV": 1, "conduction_spin_splitting_coefficient_α_eV_Å": 0.15}, "structure": {"cell": {"a": 12.141, "b": 5.493, "c": 5.511, "beta": 116.75}, "sites": [["Zn", "4c", 0.1291, 0, 0.87], ["Ge", "4c", 0.1264, 0.5134, 0.3812], ["As", "2a", 0, 0.2565, 0], ["P", "2b", 0, 0.7553, 0.5], ["P", "4c", 0.2501, 0.2593, 0.7442]], "relaxed_in": "r²SCAN", "starting_structure": "a calculated one from the Open Quantum Materials Database"}, "ground_state": {"method": "r²SCAN", "program": "dft", "energy_above_hull_meV_per_atom": 4, "magnetic_order": "none"}, "notes_on_the_results": {"notes": ["Without the coupling, the valence edge at Γ has three levels within 90 meV. With it, the second pair of levels there lies 63 meV lower than the first, and the third 178 meV lower. That fits one threefold level which the crystal field has split, with a split-off energy of 132 meV, though the levels' orbitals weren't examined.", "Without the coupling, the conduction edge isn't a threefold level that lies clear of the other bands, so it gets no split-off energy.", "Spins at the valence edge: the band's two branches lie 2.6 meV apart. The edge lies 0.007 Å⁻¹ from Γ, where time reversal makes them meet, and under 1 meV higher than the band there. Near Γ they part by 2αk, with a linear coefficient α of 0.23 eV Å roughly along [1 0 2], 0.08 along [0 1 0], and next to nothing at right angles to both. The spins mix Rashba's pattern with a radial one. Their component along any one axis makes up at most 88% of their squared length, with each direction of k weighted by its splitting squared.", "Spins at the conduction edge: the band's two branches lie 1.2 meV apart. The edge lies 0.004 Å⁻¹ from the zone-boundary point k = (0.5, 0.5, −0.5), where time reversal makes them meet, and under 1 meV lower than the band there. Near that point they part by 2αk, with a linear coefficient α of 0.15 eV Å roughly along [0 2 −3] and next to nothing across it. The spins keep mostly to one axis, roughly along [2 −3 −2]. Their component along it makes up 94% of their squared length, with each direction of k weighted by its splitting squared. The points that are equivalent to it, or nearly, have other axes, and over them all the share is 70%."]}, "run_times": {"this_property": ["r²SCAN+SOC single point with band energies (8 atoms, 60 k-points, with a search for the band edges): 1.7 min on 16 vCPUs (AMD EPYC)."]}}